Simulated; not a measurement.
{"formula": "KCrSn2Cl8", "space_group": "P-1", "property": "Bader charges", "method": {"name": "r²SCAN+U+rVV10 (U = 1 eV on Cr), with Bader's analysis of the density", "program": "our DFT code", "known_error": "In our tests on over 100 crystals, our DFT code's and VASP's mean charges of an element differed by 0.01 e in the median, and by about 0.3 e at most, in perchlorates, where our DFT code's match a calculation with all the electrons."}, "notes": ["A Bader charge is not an oxidation state: in a salt it's usually smaller, and in an alloy it also counts how the atoms share the space.", "Our own script averages the atoms' charges, and gives any maximum of the density on a bond between two like atoms of a non-metal or metalloid to those atoms.", "The values leave out spin–orbit coupling.", "The remaining notes are on the crystal's structure and ground state.", "In our tests on five chlorides and bromides, the gap in r²SCAN with a U was up to 1.5 eV too narrow.", "r²SCAN+U+rVV10 can choose the wrong magnetic order, or give one to a crystal that really has none."], "caution": "The crystal's structure or ground state is in some doubt; see the notes after the results.", "structure": {"cell": {"a": 6.385, "b": 6.483, "c": 8.133, "alpha": 88.26, "beta": 71.7, "gamma": 97.18}, "sites": [["K", "1a", 0, 0, 0], ["Cr", "1b", 0, 0, 0.5], ["Sn", "2i", 0.3577, 0.4587, 0.2742], ["Cl", "2i", 0.0994, 0.7046, 0.6128], ["Cl", "2i", 0.2176, 0.2094, 0.6326], ["Cl", "2i", 0.2536, 0.5638, 0.0011], ["Cl", "2i", 0.317, 0.0404, 0.2413]], "relaxed_in": "r²SCAN+U+rVV10 (U = 1 eV on Cr)", "starting_structure": "a calculated one from the Alexandria database"}, "values": {"mean_charges_e": {"K": 0.88, "Cr": 1.65, "Sn": 1.35, "Cl": -0.65}, "mean_basin_volumes_Å3": {"K": 22.2, "Cr": 9.1, "Sn": 23.8, "Cl": 29.6}}, "ground_state": {"method": "r²SCAN+U+rVV10", "program": "our DFT code", "energy_above_hull_meV_per_atom": 34, "magnetic_order": "ferromagnetic", "kind_of_order_is_decided_in_this_method": false}, "notes_on_the_results": {"notes": ["The remaining notes are on the crystal's structure and ground state.", "The crystal's relaxation moved far from the starting structure.", "The magnetic order is undecided, since the lowest states are too close to rank with confidence.", "The gap depends on the order: in r²SCAN+U+rVV10 and on the same k-points, another state, with opposed spins and no net moment, has a gap that is 0.07 eV wider."]}, "run_times": {"this_property": ["Our DFT code, r²SCAN+U+rVV10 single point with Bader charges (12 atoms, 144 k-points, spin-polarised): 23 s on 16 vCPUs (AMD EPYC)."]}}